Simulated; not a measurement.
{"formula": "AgC4N3", "space_group": "Ima2", "property": "second-order optical susceptibility", "method": {"name": "r²SCAN perturbation theory to third order, for the electrons at low frequency with the ions held, on the structure from r²SCAN+rVV10", "program": "The DFT code, with our own scripts for the figures over directions", "known_error": "In our tests on 17 crystals with gaps over 1.5 eV in r²SCAN, a main entry was typically 15% from the one measured with infrared light and at worst 3 times it, in NaNO₂, and small entries were far rougher."}, "notes": ["The response has local fields but no excitons, and keeps r²SCAN's own gap, which is about 3.7 eV on its k-mesh, though a mesh can miss the band edges.", "d is half of χ⁽²⁾, in Voigt's notation with x, y and z along a, b and c. Symmetry, and Kleinman's at low frequency, gives the entries that aren't listed, and all change sign in the inverted crystal.", "A powder's d is Kurtz and Perry's root mean square over orientations, which ignores phase matching. The largest d is a size, without its sign.", "Miller's ratio is the powder's d over the cube of the mean linear susceptibility.", "The CN groups are held in one orientation here. In a real crystal such groups often turn or are disordered, which can average their share of the effect away.", "The remaining notes are on the crystal's structure and ground state.", "The gap in r²SCAN+rVV10 is typically 20 to 30% too narrow, by our tests."], "values": {"powder_d_pm_per_V": 1.07, "largest_d_with_pump_and_harmonic_polarised_alike_pm_per_V": 1.5, "light_polarised_for_that_d": "at θ = 52° from z and φ = 90° from x", "d_pm_per_V": {"d31": -1.27, "d32": 1.22, "d33": 0.42}, "refractive_indices_for_light_polarised": {"along a": 1.975, "along b": 1.627, "along c": 1.897}, "miller_ratio_pm_per_V": 0.079}, "structure": {"cell": {"a": 7.872, "b": 9.461, "c": 6.375}, "sites": [["Ag", "4b", 0.25, 0.1395, 0], ["C", "4b", 0.25, 0.5525, 0.0734], ["C", "4b", 0.25, 0.6247, 0.8824], ["C", "8c", 0.0955, 0.6599, 0.789], ["N", "4b", 0.25, 0.0053, 0.7337], ["N", "8c", 0.0355, 0.1892, 0.2169]], "relaxed_in": "r²SCAN+rVV10", "starting_structure": "a calculated one from the Materials Project"}, "ground_state": {"method": "r²SCAN+rVV10", "program": "dft", "energy_above_hull_meV_per_atom": 525, "magnetic_order": "none"}, "run_times": {"this_property": ["r²SCAN DFPT Raman tensors and χ⁽²⁾ with their ground state (16 atoms, 3×3×3 k-mesh, 4×4×4 k-mesh for the density and further k-points of its own for the field's response): 52 s on 16 vCPUs (Intel Xeon)."]}}